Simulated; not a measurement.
{"formula": "Cs6Cr2O7", "space_group": "P2_1/c", "property": "relaxed structure and formation energy", "method": {"name": "r²SCAN+U (U = 1 eV on Cr)", "program": "dft", "known_error": "On oxides and halides with a U in our tests, it missed measured formation enthalpies by 0.03 eV per atom and volumes by 1% on average. Its competing phases and elements may have used one too. Put on one zero, their energies agreed within 0.13 meV per atom in nine of ten, but about one magnetic run in fifty ended in another state."}, "notes": ["A learned potential took the relaxation's first steps, and DFT finished it. No distortion of lower symmetry was looked for, except any that an order of spins or orbitals brings, so the crystal may be unstable against one.", "The hull is built from a list of measured and predicted phases of these elements, in the same method. Most of those were relaxed by a learned potential and then loosely by DFT, which in a few left the potential's cell as it was.", "The energies of the metals with a U, and of O₂, F₂ and Cl₂, each have a shift that is fitted to measured formation enthalpies.", "A label such as Cs1 counts that element's sites, in the structure's order.", "The formation energy is relative to bcc Cs, Cr's fitted energy and O₂'s fitted energy.", "Our list of phases has no other structure of this formula, so none was compared.", "In our tests on oxides, the gap in r²SCAN with a U missed measured ones by 0.5 eV on average, and was about as often too wide as too narrow.", "r²SCAN+U can choose the wrong magnetic order, or give one to a crystal that really has none."], "caution": "Some of these results are doubtful; see the notes after them.", "values": {"formation_energy_eV_per_atom": -1.89, "energy_above_hull_meV_per_atom": 0, "band_gap_eV": 2.0, "gap_is_direct": true, "least_direct_gap_eV": 2.0, "density_g_per_cm3": 4.79, "volume_Å3_per_atom": 23.4, "magnetic_order": "antiferromagnetic", "kind_of_order_is_decided_in_this_method": true, "net_moment_μB_per_formula_unit": 0.0, "dimensions_of_bonding": 3, "is_polar": false, "nearest_neighbours_Å": {"Cr–O": 1.76, "Cs–O": 2.96}, "neighbours": {"Cs1": "6 O at 3.03 to 3.22 Å [1 more O at 3.80 Å]", "Cs2": "6 O at 2.96 to 3.59 Å", "Cs3": "7 O at 3.02 to 3.79 Å, 3 Cr (1 at 3.64, 1 at 3.65 and 1 at 3.72 Å) and 6 Cs at 3.75 to 3.97 Å [1 more O at 4.27 Å]", "Cr": "4 O (3 at 1.76 and 1 at 1.85 Å) [CrO₄ tetrahedron]", "O1": "2 Cr at 1.85 Å (180° apart) and 4 Cs (2 at 3.15 and 2 at 3.19 Å)", "O2": "1 Cr at 1.76 Å and 6 Cs (5 at 2.96 to 3.22 and 1 at 3.79 Å)", "O3": "1 Cr at 1.76 Å and 5 Cs at 2.98 to 3.24 Å", "O4": "1 Cr at 1.76 Å and 6 Cs at 3.08 to 3.59 Å"}, "shortest_distances_of_other_pairs_Å": {"Cs–Cr": 3.57, "Cr–Cr": 3.69}, "lowest_mixture_of_other_formulas": [{"formula": "Cs4CrO4", "space_group": "P-1", "share_of_atoms": 0.72, "formation_energy_eV_per_atom": -1.8, "structure_is_by_analogy": true}, {"formula": "Cs3CrO4", "space_group": "Pnma", "share_of_atoms": 0.213, "formation_energy_eV_per_atom": -1.981, "structure_is_by_analogy": true}, {"formula": "Cr2O3", "space_group": "R-3c", "share_of_atoms": 0.067, "formation_energy_eV_per_atom": -2.375, "structure_is_from": "the Materials Project"}], "energy_above_that_mixture_meV_per_atom": -14}, "structure": {"cell": {"a": 7.238, "b": 9.807, "c": 12.167, "beta": 125.62}, "sites": [["Cs", "4e", 0.0993, 0.215, 0.2204], ["Cs", "4e", 0.2967, 0.5263, 0.0494], ["Cs", "4e", 0.4595, 0.145, 0.0846], ["Cr", "4e", 0.1719, 0.6331, 0.6274], ["O", "2a", 0, 0, 0], ["O", "4e", 0.0012, 0.7189, 0.0687], ["O", "4e", 0.2313, 0.5828, 0.7835], ["O", "4e", 0.4228, 0.6598, 0.6386]], "relaxed_in": "r²SCAN+U (U = 1 eV on Cr)", "before_relaxation": {"source": "a calculated one from the Materials Project", "space_group": "P2_1/c", "cell": {"a": 7.246, "b": 9.819, "c": 12.17, "beta": 125.63}, "sites": [["Cs", "4e", 0.0972, 0.2144, 0.2199], ["Cs", "4e", 0.2968, 0.5265, 0.0493], ["Cs", "4e", 0.4581, 0.1451, 0.0844], ["Cr", "4e", 0.173, 0.6336, 0.6277], ["O", "2a", 0, 0, 0], ["O", "4e", 0.0029, 0.7183, 0.0696], ["O", "4e", 0.2332, 0.5834, 0.7842], ["O", "4e", 0.4236, 0.6611, 0.6382]]}}, "notes_on_the_results": {"notes": ["Through its 4 O, Cr shares a corner with 1 Cr (Cr–O–Cr 180°). That count leaves out Cs.", "The relaxed crystal is itself among the listed phases, one from the Materials Project, and the Materials Project or the COD lists a sample in its space group.", "Occupations of the d shells' natural orbitals, out of 1 for each spin, with U = 1 eV on Cr: Cr, majority 0.97, 0.96, 0.39, 0.38, 0.32 and minority 0.32 × 2, 0.27, 0.21 × 2.", "The electrons with a U may settle in several states, and this is the lowest that a search found in this cell.", "The band gap is direct, at the zone-boundary point k = (0, 0.5, 0). Here k is in the reciprocal axes of the conventional cell."]}, "run_times": {"relaxation_and_ground_state": ["The learned potential PET-OMat, first guess at the structure, which DFT may not use (30 atoms): 11 s on 4 vCPUs (Intel Xeon).", "r²SCAN+U single point, 3 runs (30 atoms, 16 k-points): from 24 s (light settings) to 45 s (spin-polarised) on 4 vCPUs, summing to 1.7 min.", "r²SCAN+U single point, 17 runs (spin-polarised): from 12 s (30 atoms, 16 k-points, light settings) to 73 s (30 atoms, 54 k-points) on 16 vCPUs (AMD EPYC), summing to 6.8 min.", "r²SCAN+U single point (30 atoms, 54 k-points, spin-polarised): 4 s on one H100 GPU.", "r²SCAN+U search for the lowest filling of the orbitals, 2 runs (30 atoms, 4 k-points, spin-polarised, light settings): 37 to 77 s each on 4 vCPUs (AMD EPYC).", "r²SCAN+U relaxation, 2 runs (30 atoms, 16 k-points, spin-polarised): 30 s (5 steps) and 48 s (4 steps) on 16 vCPUs (AMD EPYC).", "r²SCAN+U single point with band energies, 2 runs (30 atoms, 54 k-points, spin-polarised): 1.9 min (bands at 25 k-points) and 2.2 min (bands at 60 k-points) on 16 vCPUs (AMD EPYC).", "Together these used 3.5 vCPU-hours and 4 s of an H100."]}}